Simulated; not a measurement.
{"material": "PtZn on AlGaN₂(0001)", "family": "contacts to nitride semiconductors", "design": {"semiconductor": "AlGaN2", "face": "(0001)", "contact": "PtZn"}, "name": "PtZn on AlGaN₂(0001)", "semiconductor": "AlGaN2", "semiconductor_face": "(0001)", "contact": "PtZn", "contact_structure": "relaxed from COD 1522602", "contact_space_group": "P4/mmm", "spin": "none, so any magnetic order is left out", "terminating_element": null, "segregated_element": null, "method": "Periodic cells of alternating semiconductor and contact, each with two interfaces and its own orientation of the contact, which takes the strain. The learned potential PET-MAD chose each cell's endings and arrangement. Our DFT code then relaxed all but the semiconductor's middle in r²SCAN (PAW, 480 eV). A barrier joins r²SCAN's Fermi level to the bulk's HSE06 band edges through the electrostatic potential in that middle, with spin–orbit coupling in the valence edge. It is the named face's, and the interface energy is the mean of that face's and the opposite one's. The interface energy is against the bulk semiconductor and the strained contact, whose strain energy is the learned potential's, at the chemical potentials given, which are in the middle of any range that is left free, and against the pure element for any added atoms. That with no reservoir has each cell at the potentials that favour it least, of those that the two crystals allow with the difference between the two mixed elements held as given. A relaxation has settled once its forces are under 0.12 eV/Å and the next step promises under 0.03 eV, or once they are under 0.35 eV/Å and two steps have gained under 0.03 eV.", "check_against_measurements": {"summary": "This method failed its comparison with measurements on such contacts. Against published electron barriers of 13 contacts on GaN and AlN, it was 1.16 eV off (root mean square), though studies of n-type and p-type layers differ by more than that among themselves. Within one study, the difference between two contacts was 1.00 eV off, which is worse than the 0.42 eV of predicting none. AlGaN₂, BN, most compounds and interface energies are unchecked. That comparison came before the search was made to favour stoichiometric faces, and a rerun of most of its cases was still worse than predicting none. The calculated gaps of GaN and AlN are 3.15 and 5.61 eV, against a measured 3.43 (Liu et al., MRS Proceedings) and 6.02 (Physical Review B 82, 075208, 2010). So these values are this method's, and aren't known to be a real contact's.", "properties": {}}, "notes": ["across this face the ordered alloy is a stack of pure planes, and each face is tried with only three of its four endings, so which parent compound's layer the contact meets, and a surplus of up to a plane, needn't be a preference", "on this polar face the barrier is rough, as the potential's slope in the semiconductor's middle is followed in a straight line to the face", "every interface is clean and at 0 K; the search lets the outer 3 to 4 Å of each crystal mix, which for a reactive metal can take up most or all of the contact, as that may be only 11 Å thick", "the search is short and can miss the lowest arrangement, and the barriers have no image lowering or band bending", "the k-mesh is shifted to leave out the zone's centre, so states at a band's very edge aren't sampled; a negative barrier means that the Fermi level lies in the band, and its size is rough", "VASP supplied the band edges' small steps from the k-mesh to the true extrema, and the spin–orbit shift", "the two mixed elements' chemical potentials differ as the energies of formation of AlN and GaN do, or as nearly as the contact allows", "in choosing the cells, any more or less N than a stoichiometric face has was priced at whichever end of the semiconductor's range of chemical potentials favours it least", "AlGaN₂ is an ordered crystal, which stands for the alloy with equal parts", "the search could add or remove outer atoms, so the element that meets the contact needn't be the one that usually ends this face"], "electron_barrier_eV": 1.92, "hole_barrier_eV": 2.27, "hse06_band_gap_eV": 4.18, "interface_energy_J_per_m2": 1.41, "interface_energy_with_no_reservoir_J_per_m2": 1.59, "values_are": "means over the cells", "cells_without_a_result": 0, "barrier_standard_error_eV": 0.26, "barrier_standard_error_is": "from these cells' scatter", "chemical_potentials_against_the_elements_eV": {"Al": -2.6, "Ga": -0.65, "N": -0.65, "Pt": -0.63, "Zn": -0.63}, "cells": [{"contact_face": "(001)", "contact_strains_percent": [0.0, -6.6], "area_angstrom2": 68.5, "formula": "Al32Ga40N72Pt35Zn36", "electron_barrier_eV": 2.17, "hole_barrier_eV": 2.02, "interface_energy_J_per_m2": 1.24, "rough_electron_barrier_at_the_opposite_face_eV": 2.24, "k_mesh": [4, 4, 1], "largest_force_eV_per_angstrom": 0.078, "relaxation_settled": true, "thickest_mixed_layer_angstrom": 0.0, "contact_atoms": 71, "contact_atoms_over_3.6_angstrom_from_the_semiconductors": 54, "structure_from_the_learned_potential": {"lattice_angstrom": [[-6.291, 0.0, 0.0], [3.145, -10.896, 0.0], [-0.064, -3.587, 37.959]], "species": ["Pt", "Pt", "Pt", "Pt", "Pt", "Pt", "Pt", "Pt", "Pt", "Zn", "Zn", "Zn", "Zn", "Zn", "Zn", "Zn", "Zn", "N", "N", "N", "N", "N", "N", "N", "N", "Ga", "Ga", "Ga", "Ga", "Ga", "Ga", "Ga", "Ga", "N", "N", "N", "N", "N", "N", "N", "N", "Al", "Al", "Al", "Al", "Al", "Al", "Al", "Al", "N", "N", "N", "N", "N", "N", "N", "N", "Ga", "Ga", "Ga", "Ga", "Ga", "Ga", "Ga", "Ga", "N", "N", "N", "N", "N", "N", "N", "N", "Al", "Al", "Al", "Al", "Al", "Al", "Al", "Al", "N", "N", "N", "N", "N", "N", "N", "N", "Ga", "Ga", "Ga", "Ga", "Ga", "Ga", "Ga", "Ga", "N", "N", "N", "N", "N", "N", "N", "N", "Al", "Al", "Al", "Al", "Al", "Al", "Al", "Al", "N", "N", "N", "N", "N", "N", "N", "N", "Ga", "Ga", "Ga", "Ga", "Ga", "Ga", "Ga", "Ga", "N", "N", "N", "N", "N", "N", "N", "N", "Al", "Al", "Al", "Al", "Al", "Al", "Al", "Al", "N", "N", "N", "N", "N", "N", "N", "N", "Ga", "Ga", "Ga", "Ga", "Ga", "Ga", "Ga", "Ga", "Zn", "Pt", "Pt", "Pt", "Pt", "Pt", "Pt", "Pt", "Pt", "Zn", "Zn", "Zn", "Zn", "Zn", "Zn", "Zn", "Zn", "Zn", "Pt", "Pt", "Pt", "Pt", "Pt", "Pt", "Pt", "Pt", "Pt", "Zn", "Zn", "Zn", "Zn", "Zn", "Zn", "Zn", "Zn", "Zn", "Pt", "Pt", "Pt", "Pt", "Pt", "Pt", "Pt", "Pt", "Pt", "Zn", "Zn", "Zn", "Zn", "Zn", "Zn", "Zn", "Zn", "Zn"], "cartesian_positions_angstrom": [[0.473, -9.07, -14.332], [-3.691, -1.781, -14.32], [-1.934, -10.267, -14.311], [-1.276, -0.59, -14.303], [-3.344, -7.843, -14.283], [0.132, -3.013, -14.274], [-0.908, -6.65, -14.252], [-2.308, -4.205, -14.223], [1.537, -5.426, -14.211], [-0.012, -10.876, -12.508], [-1.544, -8.404, -12.487], [-1.647, -2.464, -12.469], [-2.976, -5.854, -12.435], [-0.245, -5.056, -12.424], [-4.488, -3.154, -12.4], [1.336, -7.836, -12.37], [0.003, -0.033, -12.292], [0.002, -10.897, -10.54], [-1.578, -8.192, -10.535], [-1.567, -2.702, -10.52], [-3.131, -5.483, -10.514], [-0.022, -5.415, -10.509], [-4.688, -2.762, -10.506], [1.539, -8.141, -10.48], [-0.0, -0.003, -10.415], [-4.691, -0.935, -9.866], [-3.108, -3.661, -9.857], [-1.558, -6.378, -9.854], [-3.162, -9.052, -9.855], [-0.015, -9.093, -9.852], [0.001, -3.607, -9.843], [1.558, -6.319, -9.846], [-1.594, -0.906, -9.828], [-4.71, -0.917, -7.903], [-3.133, -3.642, -7.898], [-1.568, -6.365, -7.896], [-3.152, -9.072, -7.897], [-0.006, -9.086, -7.894], [1.567, -6.346, -7.891], [0.0, -3.625, -7.889], [-1.58, -0.909, -7.881], [0.003, 0.0, -7.332], [1.566, -8.169, -7.322], [-4.71, -2.729, -7.321], [-3.142, -5.454, -7.318], [-0.003, -5.444, -7.316], [-1.576, -8.175, -7.314], [-1.572, -2.724, -7.309], [-3.149, -0.002, -7.309], [-1.575, -8.172, -5.424], [-3.146, -5.45, -5.427], [-4.716, -2.725, -5.429], [1.569, -8.171, -5.429], [-0.003, -5.447, -5.425], [-1.573, -2.724, -5.421], [-3.148, 0.001, -5.421], [0.001, 0.0, -5.435], [-3.148, -9.081, -4.761], [1.571, -6.356, -4.759], [0.001, -3.631, -4.758], [-0.002, -9.079, -4.757], [-1.574, -6.356, -4.757], [-3.145, -3.633, -4.757], [-4.72, -0.909, -4.759], [-1.572, -0.906, -4.76], [-3.145, -9.08, -2.798], [1.573, -6.356, -2.798], [0.0, -3.632, -2.798], [0.0, -9.08, -2.798], [-1.573, -6.356, -2.798], [-3.145, -3.632, -2.798], [-4.718, -0.908, -2.798], [-1.573, -0.908, -2.798], [-1.573, -8.172, -2.226], [-3.145, -5.448, -2.226], [-4.718, -2.724, -2.226], [1.573, -8.172, -2.226], [0.0, -5.448, -2.226], [-1.573, -2.724, -2.226], [-3.145, 0.0, -2.226], [0.0, 0.0, -2.226], [-1.573, -8.172, -0.334], [-3.145, -5.448, -0.334], [-4.718, -2.724, -0.334], [1.573, -8.172, -0.334], [0.0, -5.448, -0.334], [-1.573, -2.724, -0.334], [-3.145, 0.0, -0.334], [0.0, 0.0, -0.334], [-3.145, -9.08, 0.334], [1.573, -6.356, 0.334], [0.0, -3.632, 0.334], [0.0, -9.08, 0.334], [-1.573, -6.356, 0.334], [-3.145, -3.632, 0.334], [-4.718, -0.908, 0.334], [-1.573, -0.908, 0.334], [-3.145, -9.08, 2.3], [1.573, -6.356, 2.3], [0.0, -3.632, 2.3], [0.0, -9.08, 2.3], [-1.573, -6.356, 2.3], [-3.145, -3.632, 2.3], [-4.718, -0.908, 2.3], [-1.573, -0.908, 2.3], [-1.573, -8.172, 2.872], [-3.145, -5.448, 2.872], [-4.718, -2.724, 2.872], [1.573, -8.172, 2.872], [0.0, -5.448, 2.872], [-1.573, -2.724, 2.872], [-3.145, 0.0, 2.872], [0.0, 0.0, 2.872], [-1.573, -8.172, 4.767], [-3.146, -5.445, 4.766], [-4.72, -2.722, 4.769], [1.574, -8.172, 4.767], [0.0, -5.447, 4.771], [-1.576, -2.724, 4.774], [-3.149, -0.0, 4.77], [0.003, 0.001, 4.769], [-3.144, -9.079, 5.43], [1.576, -6.356, 5.426], [0.001, -3.629, 5.43], [0.001, -9.078, 5.427], [-1.576, -6.356, 5.425], [-3.152, -3.632, 5.432], [-4.719, -0.909, 5.438], [-1.572, -0.903, 5.424], [-1.575, -6.36, 7.387], [-1.568, -0.9, 7.387], [1.581, -6.356, 7.389], [0.005, -9.076, 7.39], [-3.142, -9.079, 7.395], [-3.159, -3.633, 7.404], [-4.717, -0.912, 7.412], [0.0, -3.63, 7.404], [-1.586, -2.715, 7.933], [0.0, -5.461, 7.937], [0.006, -10.89, 7.958], [1.578, -8.169, 7.963], [-1.568, -8.174, 7.964], [-3.144, -10.889, 7.97], [-3.14, -5.451, 7.971], [-4.722, -2.722, 7.992], [-1.603, -2.707, 9.82], [-0.002, -5.467, 9.826], [0.019, -10.896, 9.852], [1.578, -8.149, 9.862], [-1.555, -8.188, 9.862], [-3.144, -10.876, 9.878], [-3.122, -5.456, 9.882], [-4.74, -2.725, 9.937], [-0.077, -3.667, 10.446], [-1.576, -0.91, 10.562], [1.57, -6.346, 10.58], [0.012, -9.084, 10.578], [-4.702, -0.864, 10.595], [-3.149, -9.061, 10.592], [-3.123, -3.637, 10.603], [-1.552, -6.382, 10.599], [-5.181, -2.963, 12.693], [-1.194, -4.071, 12.784], [0.089, -6.564, 12.783], [-2.897, -1.85, 12.791], [1.447, -9.068, 12.793], [-1.067, -10.258, 12.795], [-2.405, -7.76, 12.802], [-0.312, -0.718, 12.839], [-3.759, -5.203, 12.838], [2.003, -7.188, 14.544], [0.901, -10.854, 14.556], [-2.926, -9.645, 14.561], [-0.47, -8.397, 14.551], [-1.844, -5.943, 14.579], [0.613, -4.786, 14.617], [-4.67, -1.154, 14.644], [-0.85, -2.359, 14.684], [-3.228, -3.554, 14.705], [-0.98, -10.203, 16.407], [1.466, -9.012, 16.373], [-2.378, -7.805, 16.378], [-2.738, -1.725, 16.458], [-0.282, -0.524, 16.427], [-1.318, -4.188, 16.453], [-5.177, -2.967, 16.421], [0.07, -6.611, 16.404], [-3.775, -5.403, 16.431], [-2.901, -9.603, 18.226], [-0.455, -8.405, 18.229], [1.991, -7.221, 18.225], [-4.656, -1.126, 18.244], [0.947, -10.797, 18.237], [-3.25, -3.573, 18.25], [-0.804, -2.344, 18.252], [-1.853, -6.012, 18.24], [0.598, -4.797, 18.246], [-0.972, -10.209, 20.059], [1.472, -9.009, 20.067], [-2.376, -7.814, 20.064], [-2.719, -1.731, 20.048], [-0.274, -0.522, 20.065], [-1.324, -4.178, 20.057], [-5.171, -2.963, 20.049], [0.07, -6.607, 20.065], [-3.777, -5.406, 20.052], [-2.89, -9.611, 21.894], [-0.457, -8.408, 21.895], [1.997, -7.223, 21.894], [-4.64, -1.134, 21.842], [0.95, -10.8, 21.888], [-3.246, -3.568, 21.812], [-0.796, -2.346, 21.87], [-1.854, -6.001, 21.858], [0.596, -4.789, 21.873]]}, "structure_relaxed_in_r2scan": {"lattice_angstrom": [[-6.291, 0.0, 0.0], [3.145, -10.896, 0.0], [-0.079, -3.582, 37.881]], "species": ["Pt", "Pt", "Pt", "Pt", "Pt", "Pt", "Pt", "Pt", "Pt", "Zn", "Zn", "Zn", "Zn", "Zn", "Zn", "Zn", "Zn", "N", "N", "N", "N", "N", "N", "N", "N", "Ga", "Ga", "Ga", "Ga", "Ga", "Ga", "Ga", "Ga", "N", "N", "N", "N", "N", "N", "N", "N", "Al", "Al", "Al", "Al", "Al", "Al", "Al", "Al", "N", "N", "N", "N", "N", "N", "N", "N", "Ga", "Ga", "Ga", "Ga", "Ga", "Ga", "Ga", "Ga", "N", "N", "N", "N", "N", "N", "N", "N", "Al", "Al", "Al", "Al", "Al", "Al", "Al", "Al", "N", "N", "N", "N", "N", "N", "N", "N", "Ga", "Ga", "Ga", "Ga", "Ga", "Ga", "Ga", "Ga", "N", "N", "N", "N", "N", "N", "N", "N", "Al", "Al", "Al", "Al", "Al", "Al", "Al", "Al", "N", "N", "N", "N", "N", "N", "N", "N", "Ga", "Ga", "Ga", "Ga", "Ga", "Ga", "Ga", "Ga", "N", "N", "N", "N", "N", "N", "N", "N", "Al", "Al", "Al", "Al", "Al", "Al", "Al", "Al", "N", "N", "N", "N", "N", "N", "N", "N", "Ga", "Ga", "Ga", "Ga", "Ga", "Ga", "Ga", "Ga", "Zn", "Pt", "Pt", "Pt", "Pt", "Pt", "Pt", "Pt", "Pt", "Zn", "Zn", "Zn", "Zn", "Zn", "Zn", "Zn", "Zn", "Zn", "Pt", "Pt", "Pt", "Pt", "Pt", "Pt", "Pt", "Pt", "Pt", "Zn", "Zn", "Zn", "Zn", "Zn", "Zn", "Zn", "Zn", "Zn", "Pt", "Pt", "Pt", "Pt", "Pt", "Pt", "Pt", "Pt", "Pt", "Zn", "Zn", "Zn", "Zn", "Zn", "Zn", "Zn", "Zn", "Zn"], "cartesian_positions_angstrom": [[0.481, -9.069, -14.299], [-3.703, -1.793, -14.28], [-1.934, -10.277, -14.293], [-1.279, -0.592, -14.289], [-3.341, -7.854, -14.245], [0.127, -3.015, -14.233], [-0.906, -6.647, -14.206], [-2.314, -4.212, -14.176], [1.535, -5.433, -14.158], [-0.009, -10.88, -12.51], [-1.528, -8.423, -12.488], [-1.663, -2.449, -12.466], [-2.957, -5.893, -12.424], [-0.267, -5.02, -12.416], [-4.472, -3.209, -12.392], [1.297, -7.765, -12.373], [-0.004, -0.042, -12.291], [0.002, -10.894, -10.543], [-1.577, -8.192, -10.538], [-1.57, -2.697, -10.519], [-3.128, -5.484, -10.511], [-0.025, -5.408, -10.507], [-4.685, -2.766, -10.504], [1.534, -8.132, -10.488], [-0.0, -0.002, -10.416], [-4.69, -0.935, -9.876], [-3.104, -3.661, -9.858], [-1.556, -6.379, -9.856], [-3.166, -9.047, -9.869], [-0.014, -9.091, -9.859], [0.0, -3.601, -9.845], [1.556, -6.313, -9.849], [-1.596, -0.902, -9.831], [-4.71, -0.916, -7.903], [-3.132, -3.642, -7.893], [-1.567, -6.365, -7.891], [-3.153, -9.07, -7.9], [-0.006, -9.086, -7.893], [1.567, -6.344, -7.888], [-0.0, -3.623, -7.885], [-1.581, -0.908, -7.878], [0.003, 0.002, -7.332], [1.565, -8.167, -7.322], [-4.709, -2.727, -7.319], [-3.141, -5.453, -7.315], [-0.003, -5.442, -7.313], [-1.576, -8.176, -7.315], [-1.572, -2.722, -7.306], [-3.15, -0.001, -7.309], [-1.574, -8.172, -5.422], [-3.144, -5.449, -5.423], [-4.715, -2.724, -5.425], [1.57, -8.17, -5.427], [-0.002, -5.445, -5.421], [-1.572, -2.722, -5.417], [-3.147, 0.002, -5.419], [0.002, 0.001, -5.433], [-3.148, -9.08, -4.762], [1.572, -6.355, -4.76], [0.002, -3.63, -4.759], [-0.001, -9.078, -4.759], [-1.573, -6.356, -4.759], [-3.144, -3.633, -4.758], [-4.72, -0.908, -4.76], [-1.571, -0.904, -4.761], [-3.145, -9.08, -2.798], [1.573, -6.356, -2.798], [0.0, -3.632, -2.798], [0.0, -9.08, -2.798], [-1.573, -6.356, -2.798], [-3.145, -3.632, -2.798], [-4.718, -0.908, -2.798], [-1.573, -0.908, -2.798], [-1.573, -8.172, -2.226], [-3.145, -5.448, -2.226], [-4.718, -2.724, -2.226], [1.573, -8.172, -2.226], [0.0, -5.448, -2.226], [-1.573, -2.724, -2.226], [-3.145, 0.0, -2.226], [0.0, 0.0, -2.226], [-1.573, -8.172, -0.334], [-3.145, -5.448, -0.334], [-4.718, -2.724, -0.334], [1.573, -8.172, -0.334], [0.0, -5.448, -0.334], [-1.573, -2.724, -0.334], [-3.145, 0.0, -0.334], [0.0, 0.0, -0.334], [-3.145, -9.08, 0.334], [1.573, -6.356, 0.334], [0.0, -3.632, 0.334], [0.0, -9.08, 0.334], [-1.573, -6.356, 0.334], [-3.145, -3.632, 0.334], [-4.718, -0.908, 0.334], [-1.573, -0.908, 0.334], [-3.145, -9.08, 2.3], [1.573, -6.356, 2.3], [0.0, -3.632, 2.3], [0.0, -9.08, 2.3], [-1.573, -6.356, 2.3], [-3.145, -3.632, 2.3], [-4.718, -0.908, 2.3], [-1.573, -0.908, 2.3], [-1.573, -8.172, 2.872], [-3.145, -5.448, 2.872], [-4.718, -2.724, 2.872], [1.573, -8.172, 2.872], [0.0, -5.448, 2.872], [-1.573, -2.724, 2.872], [-3.145, 0.0, 2.872], [0.0, 0.0, 2.872], [-1.569, -8.172, 4.765], [-3.143, -5.445, 4.765], [-4.717, -2.722, 4.767], [1.578, -8.173, 4.766], [0.004, -5.447, 4.77], [-1.573, -2.725, 4.772], [-3.144, -0.001, 4.769], [0.007, -0.0, 4.767], [-3.14, -9.081, 5.428], [1.58, -6.357, 5.424], [0.005, -3.63, 5.429], [0.005, -9.079, 5.425], [-1.573, -6.357, 5.423], [-3.15, -3.632, 5.431], [-4.715, -0.91, 5.436], [-1.567, -0.904, 5.423], [-1.57, -6.361, 7.384], [-1.559, -0.903, 7.383], [1.588, -6.357, 7.386], [0.013, -9.079, 7.386], [-3.134, -9.082, 7.392], [-3.153, -3.634, 7.399], [-4.708, -0.914, 7.407], [0.007, -3.631, 7.4], [-1.579, -2.719, 7.938], [0.006, -5.461, 7.939], [0.014, -10.894, 7.958], [1.586, -8.171, 7.963], [-1.56, -8.175, 7.964], [-3.133, -10.893, 7.974], [-3.134, -5.45, 7.975], [-4.715, -2.723, 8.0], [-1.59, -2.708, 9.82], [0.012, -5.465, 9.823], [0.042, -10.898, 9.846], [1.599, -8.148, 9.858], [-1.531, -8.19, 9.858], [-3.119, -10.875, 9.878], [-3.102, -5.451, 9.882], [-4.726, -2.723, 9.944], [-0.068, -3.668, 10.469], [-1.555, -0.914, 10.57], [1.582, -6.343, 10.578], [0.035, -9.09, 10.58], [-4.676, -0.861, 10.612], [-3.127, -9.058, 10.598], [-3.107, -3.635, 10.631], [-1.535, -6.387, 10.605], [-5.198, -2.961, 12.743], [-1.228, -4.098, 12.784], [0.077, -6.575, 12.778], [-2.907, -1.838, 12.775], [1.433, -9.059, 12.796], [-1.082, -10.253, 12.784], [-2.419, -7.767, 12.8], [-0.325, -0.685, 12.844], [-3.771, -5.233, 12.824], [1.987, -7.18, 14.547], [0.894, -10.86, 14.548], [-2.941, -9.632, 14.57], [-0.477, -8.408, 14.551], [-1.85, -5.96, 14.579], [0.596, -4.793, 14.612], [-4.684, -1.144, 14.638], [-0.866, -2.358, 14.663], [-3.24, -3.56, 14.678], [-0.992, -10.214, 16.392], [1.448, -9.013, 16.363], [-2.393, -7.804, 16.374], [-2.749, -1.734, 16.434], [-0.303, -0.53, 16.414], [-1.337, -4.186, 16.429], [-5.194, -2.967, 16.397], [0.054, -6.606, 16.394], [-3.791, -5.397, 16.415], [-2.912, -9.61, 18.214], [-0.471, -8.406, 18.216], [1.981, -7.222, 18.211], [-4.67, -1.137, 18.232], [0.933, -10.803, 18.221], [-3.266, -3.572, 18.239], [-0.815, -2.351, 18.236], [-1.869, -6.004, 18.232], [0.586, -4.793, 18.229], [-0.984, -10.209, 20.039], [1.458, -9.012, 20.047], [-2.391, -7.815, 20.048], [-2.731, -1.73, 20.028], [-0.287, -0.526, 20.044], [-1.34, -4.176, 20.04], [-5.187, -2.967, 20.036], [0.055, -6.607, 20.041], [-3.794, -5.408, 20.034], [-2.906, -9.611, 21.864], [-0.47, -8.409, 21.864], [1.984, -7.23, 21.864], [-4.655, -1.125, 21.808], [0.933, -10.797, 21.853], [-3.259, -3.57, 21.778], [-0.811, -2.342, 21.833], [-1.868, -6.01, 21.823], [0.581, -4.801, 21.837]]}}, {"contact_face": "(001)", "contact_strains_percent": [-3.6, -4.6], "area_angstrom2": 60.0, "formula": "Al28Ga35N63Pt32Zn31", "electron_barrier_eV": 2.42, "hole_barrier_eV": 1.76, "interface_energy_J_per_m2": 1.22, "rough_electron_barrier_at_the_opposite_face_eV": 2.33, "k_mesh": [6, 2, 1], "largest_force_eV_per_angstrom": 0.073, "relaxation_settled": true, "thickest_mixed_layer_angstrom": 0.0, "contact_atoms": 63, "contact_atoms_over_3.6_angstrom_from_the_semiconductors": 48, "structure_from_the_learned_potential": {"lattice_angstrom": [[0.0, 5.448, 0.0], [-11.009, -2.724, 0.0], [5.305, -0.731, 38.015]], "species": ["Pt", "Pt", "Pt", "Pt", "Pt", "Pt", "Pt", "Pt", "Zn", "Zn", "Zn", "Zn", "Zn", "Zn", "Zn", "N", "N", "N", "N", "N", "N", "N", "Ga", "Ga", "Ga", "Ga", "Ga", "Ga", "Ga", "N", "N", "N", "N", "N", "N", "N", "Al", "Al", "Al", "Al", "Al", "Al", "Al", "N", "N", "N", "N", "N", "N", "N", "Ga", "Ga", "Ga", "Ga", "Ga", "Ga", "Ga", "N", "N", "N", "N", "N", "N", "N", "Al", "Al", "Al", "Al", "Al", "Al", "Al", "N", "N", "N", "N", "N", "N", "N", "Ga", "Ga", "Ga", "Ga", "Ga", "Ga", "Ga", "N", "N", "N", "N", "N", "N", "N", "Al", "Al", "Al", "Al", "Al", "Al", "Al", "N", "N", "N", "N", "N", "N", "N", "Ga", "Ga", "Ga", "Ga", "Ga", "Ga", "Ga", "N", "N", "N", "N", "N", "N", "N", "Al", "Al", "Al", "Al", "Al", "Al", "Al", "N", "N", "N", "N", "N", "N", "N", "Ga", "Ga", "Ga", "Ga", "Ga", "Ga", "Ga", "Pt", "Pt", "Pt", "Pt", "Pt", "Pt", "Pt", "Pt", "Zn", "Zn", "Zn", "Zn", "Zn", "Zn", "Zn", "Zn", "Pt", "Pt", "Pt", "Pt", "Pt", "Pt", "Pt", "Pt", "Zn", "Zn", "Zn", "Zn", "Zn", "Zn", "Zn", "Zn", "Pt", "Pt", "Pt", "Pt", "Pt", "Pt", "Pt", "Pt", "Zn", "Zn", "Zn", "Zn", "Zn", "Zn", "Zn", "Zn"], "cartesian_positions_angstrom": [[-4.718, 4.117, -14.314], [-7.467, -1.334, -14.306], [-1.971, 4.115, -14.306], [-4.72, 1.353, -14.312], [-7.469, 1.363, -14.297], [-1.97, 1.364, -14.298], [-10.226, 1.379, -14.233], [-10.221, -1.345, -14.234], [-3.284, 0.008, -12.496], [-6.155, 0.007, -12.496], [-0.395, 0.025, -12.44], [-9.044, 0.024, -12.441], [-8.322, 2.751, -12.397], [-1.114, 2.75, -12.398], [-4.718, 2.738, -12.294], [-6.283, -0.003, -10.534], [-3.155, -0.003, -10.534], [-0.031, -0.002, -10.511], [-9.406, -0.003, -10.512], [-7.905, 2.724, -10.5], [-1.533, 2.724, -10.501], [-4.719, 2.727, -10.418], [-6.324, 1.807, -9.866], [-3.112, 1.807, -9.866], [-7.845, -0.912, -9.846], [-9.47, 1.806, -9.847], [-10.976, -0.918, -9.847], [-1.592, 4.536, -9.846], [-4.718, -0.885, -9.833], [-6.301, 1.813, -7.903], [-3.135, 1.813, -7.903], [-11.0, -0.912, -7.891], [-7.857, -0.909, -7.891], [-9.446, 1.812, -7.891], [-1.58, 4.539, -7.891], [-4.718, -0.901, -7.885], [-4.718, 2.721, -7.335], [-7.868, 2.722, -7.32], [-1.568, 2.722, -7.32], [-9.432, -0.002, -7.314], [-0.004, 5.445, -7.314], [-6.291, 0.002, -7.31], [-3.146, 0.003, -7.31], [-9.436, -0.0, -5.424], [-6.292, 0.001, -5.421], [-7.866, 2.723, -5.427], [-3.146, 0.001, -5.421], [-4.719, 2.723, -5.436], [-0.003, -0.0, -5.424], [-1.573, 2.723, -5.427], [-11.01, -0.908, -4.758], [-7.864, -0.909, -4.757], [-9.437, 1.816, -4.758], [-4.719, -0.91, -4.76], [-6.291, 1.818, -4.759], [-1.574, 4.539, -4.757], [-3.147, 1.818, -4.759], [-11.009, -0.908, -2.798], [-7.864, -0.908, -2.798], [-9.436, 1.816, -2.798], [-4.718, -0.908, -2.798], [-6.291, 1.816, -2.798], [-1.573, 4.54, -2.798], [-3.145, 1.816, -2.798], [-9.436, 0.0, -2.226], [-6.291, 0.0, -2.226], [-7.864, 2.724, -2.226], [-3.145, 0.0, -2.226], [-4.718, 2.724, -2.226], [0.0, 0.0, -2.226], [-1.573, 2.724, -2.226], [-9.436, 0.0, -0.334], [-6.291, 0.0, -0.334], [-7.864, 2.724, -0.334], [-3.145, 0.0, -0.334], [-4.718, 2.724, -0.334], [0.0, 0.0, -0.334], [-1.573, 2.724, -0.334], [-11.009, -0.908, 0.334], [-7.864, -0.908, 0.334], [-9.436, 1.816, 0.334], [-4.718, -0.908, 0.334], [-6.291, 1.816, 0.334], [-1.573, 4.54, 0.334], [-3.145, 1.816, 0.334], [-11.009, -0.908, 2.3], [-7.864, -0.908, 2.3], [-9.436, 1.816, 2.3], [-4.718, -0.908, 2.3], [-6.291, 1.816, 2.3], [-1.573, 4.54, 2.3], [-3.145, 1.816, 2.3], [-9.436, 0.0, 2.872], [-6.291, 0.0, 2.872], [-7.864, 2.724, 2.872], [-3.145, 0.0, 2.872], [-4.718, 2.724, 2.872], [0.0, 0.0, 2.872], [-1.573, 2.724, 2.872], [-9.437, 0.001, 4.768], [-6.292, 0.001, 4.768], [-7.864, 2.724, 4.766], [-3.147, 0.001, 4.768], [-4.719, 2.724, 4.766], [-0.001, 0.0, 4.767], [-1.574, 2.725, 4.767], [-11.01, -0.907, 5.43], [-7.864, -0.908, 5.43], [-9.436, 1.818, 5.431], [-4.718, -0.909, 5.43], [-6.292, 1.818, 5.431], [-1.573, 4.541, 5.43], [-3.147, 1.818, 5.431], [-6.291, 1.819, 7.395], [-3.147, 1.818, 7.395], [-0.001, 1.817, 7.394], [-4.717, -0.91, 7.394], [-1.57, 4.541, 7.394], [-7.864, -0.911, 7.393], [-9.435, 1.819, 7.395], [-6.291, 0.002, 7.955], [-9.437, 0.003, 7.959], [-3.144, 0.002, 7.959], [-1.574, 2.725, 7.966], [-11.007, -2.722, 7.967], [-4.719, 2.723, 7.972], [-7.863, 2.722, 7.973], [-6.292, -0.0, 9.844], [-9.432, 0.002, 9.852], [-3.152, 0.002, 9.852], [-1.57, 2.724, 9.866], [-0.005, 5.447, 9.869], [-7.864, 2.718, 9.881], [-4.719, 2.718, 9.88], [-7.863, -0.888, 10.545], [-4.72, -0.888, 10.546], [-11.008, -0.892, 10.564], [-1.576, 4.555, 10.567], [-3.148, 1.816, 10.596], [-9.435, 1.814, 10.599], [-6.292, 1.802, 10.614], [-7.69, 0.724, 12.758], [-4.926, 0.72, 12.76], [-2.164, 0.671, 12.789], [-10.449, 0.675, 12.79], [-2.193, 3.389, 12.815], [-10.417, -2.056, 12.816], [-4.937, 3.425, 12.846], [-7.674, 3.428, 12.847], [-6.304, -0.668, 14.579], [-9.065, -0.69, 14.585], [-3.544, -0.692, 14.584], [-0.808, 2.008, 14.596], [-0.791, 4.733, 14.597], [-3.558, 2.012, 14.609], [-9.051, 2.014, 14.61], [-6.304, 2.022, 14.615], [-10.429, 0.643, 16.427], [-2.172, 3.369, 16.427], [-4.923, 3.378, 16.429], [-7.674, 3.378, 16.429], [-10.427, -2.079, 16.429], [-2.171, 0.642, 16.426], [-4.923, 0.648, 16.427], [-7.676, 0.649, 16.426], [-9.049, -0.714, 18.254], [-0.799, 2.008, 18.253], [-3.551, 2.012, 18.252], [-6.298, 2.014, 18.253], [-9.048, 2.011, 18.255], [-0.796, 4.732, 18.256], [-3.547, -0.714, 18.256], [-6.296, -0.712, 18.255], [-10.425, 0.64, 20.078], [-2.175, 3.366, 20.086], [-4.92, 3.371, 20.093], [-7.666, 3.374, 20.087], [-10.425, -2.074, 20.079], [-2.175, 0.648, 20.083], [-4.921, 0.648, 20.088], [-7.667, 0.645, 20.082], [-9.041, -0.716, 21.914], [-0.8, 2.007, 21.914], [-3.563, 2.009, 21.928], [-6.291, 2.011, 21.914], [-9.048, 2.009, 21.871], [-0.792, 4.733, 21.871], [-3.549, -0.712, 21.915], [-6.278, -0.713, 21.928]]}, "structure_relaxed_in_r2scan": {"lattice_angstrom": [[0.0, 5.448, 0.0], [-11.009, -2.724, 0.0], [5.299, -0.724, 38.031]], "species": ["Pt", "Pt", "Pt", "Pt", "Pt", "Pt", "Pt", "Pt", "Zn", "Zn", "Zn", "Zn", "Zn", "Zn", "Zn", "N", "N", "N", "N", "N", "N", "N", "Ga", "Ga", "Ga", "Ga", "Ga", "Ga", "Ga", "N", "N", "N", "N", "N", "N", "N", "Al", "Al", "Al", "Al", "Al", "Al", "Al", "N", "N", "N", "N", "N", "N", "N", "Ga", "Ga", "Ga", "Ga", "Ga", "Ga", "Ga", "N", "N", "N", "N", "N", "N", "N", "Al", "Al", "Al", "Al", "Al", "Al", "Al", "N", "N", "N", "N", "N", "N", "N", "Ga", "Ga", "Ga", "Ga", "Ga", "Ga", "Ga", "N", "N", "N", "N", "N", "N", "N", "Al", "Al", "Al", "Al", "Al", "Al", "Al", "N", "N", "N", "N", "N", "N", "N", "Ga", "Ga", "Ga", "Ga", "Ga", "Ga", "Ga", "N", "N", "N", "N", "N", "N", "N", "Al", "Al", "Al", "Al", "Al", "Al", "Al", "N", "N", "N", "N", "N", "N", "N", "Ga", "Ga", "Ga", "Ga", "Ga", "Ga", "Ga", "Pt", "Pt", "Pt", "Pt", "Pt", "Pt", "Pt", "Pt", "Zn", "Zn", "Zn", "Zn", "Zn", "Zn", "Zn", "Zn", "Pt", "Pt", "Pt", "Pt", "Pt", "Pt", "Pt", "Pt", "Zn", "Zn", "Zn", "Zn", "Zn", "Zn", "Zn", "Zn", "Pt", "Pt", "Pt", "Pt", "Pt", "Pt", "Pt", "Pt", "Zn", "Zn", "Zn", "Zn", "Zn", "Zn", "Zn", "Zn"], "cartesian_positions_angstrom": [[-4.72, 4.117, -14.307], [-7.472, -1.335, -14.284], [-1.966, 4.116, -14.286], [-4.719, 1.358, -14.304], [-7.469, 1.367, -14.277], [-1.968, 1.369, -14.277], [-10.222, 1.383, -14.21], [-10.224, -1.342, -14.212], [-3.286, 0.004, -12.501], [-6.149, 0.003, -12.5], [-0.405, 0.025, -12.44], [-9.032, 0.023, -12.44], [-8.339, 2.751, -12.393], [-1.1, 2.753, -12.392], [-4.718, 2.742, -12.297], [-6.281, -0.002, -10.534], [-3.156, -0.002, -10.534], [-0.034, -0.002, -10.508], [-9.403, -0.002, -10.508], [-7.908, 2.725, -10.495], [-1.529, 2.725, -10.494], [-4.718, 2.728, -10.417], [-6.324, 1.807, -9.874], [-3.113, 1.807, -9.874], [-7.842, -0.911, -9.851], [-9.473, 1.805, -9.852], [-10.973, -0.919, -9.852], [-1.595, 4.538, -9.851], [-4.718, -0.884, -9.838], [-6.301, 1.814, -7.899], [-3.136, 1.814, -7.899], [-10.998, -0.911, -7.886], [-7.856, -0.909, -7.885], [-9.448, 1.813, -7.886], [-1.58, 4.539, -7.885], [-4.718, -0.9, -7.879], [-4.718, 2.721, -7.335], [-7.868, 2.722, -7.32], [-1.568, 2.722, -7.32], [-9.432, -0.002, -7.313], [-0.005, 5.446, -7.313], [-6.291, 0.004, -7.311], [-3.145, 0.004, -7.311], [-9.435, -0.001, -5.419], [-6.291, 0.001, -5.418], [-7.865, 2.723, -5.424], [-3.146, 0.001, -5.418], [-4.718, 2.723, -5.433], [-0.002, -0.001, -5.419], [-1.572, 2.723, -5.423], [-11.009, -0.908, -4.76], [-7.863, -0.909, -4.76], [-9.437, 1.816, -4.76], [-4.718, -0.91, -4.762], [-6.29, 1.818, -4.762], [-1.574, 4.539, -4.76], [-3.147, 1.818, -4.762], [-11.009, -0.908, -2.798], [-7.864, -0.908, -2.798], [-9.436, 1.816, -2.798], [-4.718, -0.908, -2.798], [-6.291, 1.816, -2.798], [-1.573, 4.54, -2.798], [-3.145, 1.816, -2.798], [-9.436, 0.0, -2.226], [-6.291, 0.0, -2.226], [-7.864, 2.724, -2.226], [-3.145, 0.0, -2.226], [-4.718, 2.724, -2.226], [0.0, 0.0, -2.226], [-1.573, 2.724, -2.226], [-9.436, 0.0, -0.334], [-6.291, 0.0, -0.334], [-7.864, 2.724, -0.334], [-3.145, 0.0, -0.334], [-4.718, 2.724, -0.334], [0.0, 0.0, -0.334], [-1.573, 2.724, -0.334], [-11.009, -0.908, 0.334], [-7.864, -0.908, 0.334], [-9.436, 1.816, 0.334], [-4.718, -0.908, 0.334], [-6.291, 1.816, 0.334], [-1.573, 4.54, 0.334], [-3.145, 1.816, 0.334], [-11.009, -0.908, 2.3], [-7.864, -0.908, 2.3], [-9.436, 1.816, 2.3], [-4.718, -0.908, 2.3], [-6.291, 1.816, 2.3], [-1.573, 4.54, 2.3], [-3.145, 1.816, 2.3], [-9.436, 0.0, 2.872], [-6.291, 0.0, 2.872], [-7.864, 2.724, 2.872], [-3.145, 0.0, 2.872], [-4.718, 2.724, 2.872], [0.0, 0.0, 2.872], [-1.573, 2.724, 2.872], [-9.437, -0.001, 4.764], [-6.291, -0.001, 4.765], [-7.864, 2.722, 4.761], [-3.145, -0.001, 4.764], [-4.718, 2.722, 4.762], [0.0, -0.001, 4.763], [-1.573, 2.723, 4.763], [-11.01, -0.91, 5.428], [-7.864, -0.912, 5.426], [-9.436, 1.816, 5.428], [-4.718, -0.911, 5.426], [-6.291, 1.817, 5.427], [-1.572, 4.538, 5.428], [-3.146, 1.816, 5.428], [-6.29, 1.816, 7.384], [-3.147, 1.815, 7.385], [-0.002, 1.812, 7.386], [-4.717, -0.916, 7.384], [-1.571, 4.536, 7.386], [-7.864, -0.916, 7.384], [-9.435, 1.815, 7.386], [-6.291, -0.001, 7.948], [-9.436, -0.002, 7.953], [-3.145, -0.002, 7.955], [-1.575, 2.72, 7.965], [-11.007, -2.729, 7.966], [-4.719, 2.717, 7.973], [-7.862, 2.716, 7.973], [-6.291, -0.011, 9.826], [-9.429, -0.01, 9.836], [-3.152, -0.01, 9.839], [-1.567, 2.709, 9.86], [-0.005, 5.432, 9.861], [-7.864, 2.703, 9.875], [-4.716, 2.703, 9.874], [-7.858, -0.896, 10.538], [-4.724, -0.896, 10.54], [-10.998, -0.904, 10.561], [-1.582, 4.544, 10.564], [-3.142, 1.801, 10.597], [-9.438, 1.798, 10.6], [-6.29, 1.786, 10.616], [-7.683, 0.718, 12.743], [-4.921, 0.716, 12.746], [-2.163, 0.687, 12.786], [-10.437, 0.693, 12.782], [-2.178, 3.402, 12.812], [-10.42, -2.04, 12.815], [-4.929, 3.418, 12.831], [-7.675, 3.42, 12.832], [-6.301, -0.673, 14.578], [-9.052, -0.686, 14.589], [-3.551, -0.688, 14.588], [-0.797, 2.021, 14.607], [-0.797, 4.745, 14.606], [-3.551, 2.021, 14.617], [-9.051, 2.021, 14.618], [-6.301, 2.025, 14.619], [-10.429, 0.654, 16.438], [-2.173, 3.383, 16.441], [-4.928, 3.389, 16.44], [-7.68, 3.388, 16.442], [-10.43, -2.067, 16.44], [-2.172, 0.653, 16.437], [-4.925, 0.656, 16.432], [-7.678, 0.656, 16.433], [-9.052, -0.705, 18.274], [-0.804, 2.017, 18.274], [-3.555, 2.018, 18.273], [-6.298, 2.019, 18.274], [-9.048, 2.018, 18.279], [-0.794, 4.741, 18.279], [-3.549, -0.707, 18.275], [-6.297, -0.704, 18.274], [-10.43, 0.65, 20.102], [-2.18, 3.375, 20.108], [-4.924, 3.379, 20.116], [-7.668, 3.383, 20.11], [-10.427, -2.065, 20.102], [-2.178, 0.656, 20.105], [-4.925, 0.655, 20.11], [-7.67, 0.655, 20.105], [-9.042, -0.708, 21.937], [-0.803, 2.014, 21.936], [-3.563, 2.014, 21.948], [-6.288, 2.017, 21.934], [-9.048, 2.016, 21.894], [-0.804, 4.741, 21.893], [-3.56, -0.704, 21.933], [-6.282, -0.705, 21.949]]}}, {"contact_face": "(101)", "contact_strains_percent": [5.0, -4.6], "area_angstrom2": 25.7, "formula": "Al12Ga15N27Pt10Zn12", "electron_barrier_eV": 1.86, "hole_barrier_eV": 2.33, "interface_energy_J_per_m2": 1.56, "rough_electron_barrier_at_the_opposite_face_eV": 3.61, "k_mesh": [6, 6, 1], "largest_force_eV_per_angstrom": 0.045, "relaxation_settled": true, "thickest_mixed_layer_angstrom": 0.0, "contact_atoms": 22, "contact_atoms_over_3.6_angstrom_from_the_semiconductors": 16, "structure_from_the_learned_potential": {"lattice_angstrom": [[0.0, 5.448, 0.0], [-4.718, -2.724, 0.0], [1.55, 2.261, 36.285]], "species": ["Zn", "Zn", "Pt", "Pt", "Zn", "Zn", "N", "N", "N", "Ga", "Ga", "Ga", "N", "N", "N", "Al", "Al", "Al", "N", "N", "N", "Ga", "Ga", "Ga", "N", "N", "N", "Al", "Al", "Al", "N", "N", "N", "Ga", "Ga", "Ga", "N", "N", "N", "Al", "Al", "Al", "N", "N", "N", "Ga", "Ga", "Ga", "N", "N", "N", "Al", "Al", "Al", "N", "N", "N", "Ga", "Ga", "Ga", "Pt", "Zn", "Pt", "Zn", "Pt", "Zn", "Zn", "Pt", "Zn", "Zn", "Pt", "Pt", "Zn", "Zn", "Pt", "Pt"], "cartesian_positions_angstrom": [[-2.442, -1.308, -14.453], [-0.092, 0.07, -14.327], [-0.086, 2.791, -14.387], [-2.452, 1.419, -14.385], [-3.341, 0.229, -12.333], [-1.473, 2.441, -12.312], [-3.154, 0.006, -10.472], [-1.57, 2.711, -10.457], [-4.712, -2.721, -10.512], [-1.532, -0.883, -9.9], [-4.708, -0.964, -9.839], [-3.191, 1.846, -9.84], [-1.58, -0.912, -7.897], [0.002, 1.819, -7.87], [-3.142, 1.813, -7.871], [-0.006, -0.005, -7.328], [-1.572, 2.728, -7.327], [-3.141, -0.003, -7.325], [-3.146, -0.001, -5.42], [-0.002, -0.002, -5.422], [-1.573, 2.726, -5.421], [-4.719, -0.909, -4.768], [-1.574, 4.54, -4.765], [-3.146, 1.816, -4.768], [-4.718, -0.908, -2.798], [-1.573, 4.54, -2.798], [-3.145, 1.816, -2.798], [-3.145, 0.0, -2.226], [0.0, 0.0, -2.226], [-1.573, 2.724, -2.226], [-3.145, 0.0, -0.334], [0.0, 0.0, -0.334], [-1.573, 2.724, -0.334], [-4.718, -0.908, 0.334], [-1.573, 4.54, 0.334], [-3.145, 1.816, 0.334], [-4.718, -0.908, 2.3], [-1.573, 4.54, 2.3], [-3.145, 1.816, 2.3], [-3.145, 0.0, 2.872], [0.0, 0.0, 2.872], [-1.573, 2.724, 2.872], [-3.148, 0.0, 4.775], [-0.001, 0.001, 4.767], [-1.574, 2.726, 4.768], [-4.724, -0.91, 5.429], [-1.569, 4.541, 5.427], [-3.146, 1.822, 5.426], [-3.143, 1.824, 7.394], [-4.729, -0.914, 7.4], [-1.564, -0.906, 7.398], [-1.576, 2.732, 7.972], [-3.15, 0.0, 7.924], [-4.71, 2.72, 7.98], [-1.582, 2.753, 9.888], [-3.167, -0.008, 9.8], [-4.692, 2.71, 9.906], [-1.606, -0.851, 10.526], [-0.005, 1.829, 10.559], [-3.104, 1.756, 10.57], [-2.233, 0.532, 12.832], [0.126, 4.598, 13.05], [0.155, 1.85, 13.03], [-2.208, 3.229, 13.051], [-1.299, -1.073, 15.244], [-3.637, 0.278, 15.219], [-1.302, 1.621, 15.216], [-3.644, -2.457, 15.274], [-0.374, 0.051, 17.462], [-2.734, -1.314, 17.452], [-0.376, 2.777, 17.439], [-2.724, 1.393, 17.45], [-4.18, 1.195, 19.66], [-1.822, 2.558, 19.643], [-4.177, -1.522, 19.654], [-1.826, -0.173, 19.661]]}, "structure_relaxed_in_r2scan": {"lattice_angstrom": [[0.0, 5.448, 0.0], [-4.718, -2.724, 0.0], [1.56, 2.21, 36.252]], "species": ["Zn", "Zn", "Pt", "Pt", "Zn", "Zn", "N", "N", "N", "Ga", "Ga", "Ga", "N", "N", "N", "Al", "Al", "Al", "N", "N", "N", "Ga", "Ga", "Ga", "N", "N", "N", "Al", "Al", "Al", "N", "N", "N", "Ga", "Ga", "Ga", "N", "N", "N", "Al", "Al", "Al", "N", "N", "N", "Ga", "Ga", "Ga", "N", "N", "N", "Al", "Al", "Al", "N", "N", "N", "Ga", "Ga", "Ga", "Pt", "Zn", "Pt", "Zn", "Pt", "Zn", "Zn", "Pt", "Zn", "Zn", "Pt", "Pt", "Zn", "Zn", "Pt", "Pt"], "cartesian_positions_angstrom": [[-2.44, -1.31, -14.41], [-0.095, 0.078, -14.271], [-0.087, 2.794, -14.39], [-2.453, 1.417, -14.393], [-3.342, 0.232, -12.329], [-1.466, 2.428, -12.311], [-3.152, 0.005, -10.479], [-1.568, 2.709, -10.465], [-4.709, -2.724, -10.522], [-1.533, -0.887, -9.902], [-4.706, -0.964, -9.84], [-3.187, 1.843, -9.841], [-1.578, -0.913, -7.902], [0.002, 1.815, -7.873], [-3.143, 1.813, -7.874], [-0.006, -0.006, -7.324], [-1.572, 2.726, -7.322], [-3.141, -0.005, -7.32], [-3.145, -0.002, -5.418], [-0.002, -0.003, -5.421], [-1.572, 2.725, -5.42], [-4.719, -0.91, -4.769], [-1.573, 4.539, -4.765], [-3.145, 1.815, -4.769], [-4.718, -0.908, -2.798], [-1.573, 4.54, -2.798], [-3.145, 1.816, -2.798], [-3.145, 0.0, -2.226], [0.0, 0.0, -2.226], [-1.573, 2.724, -2.226], [-3.145, 0.0, -0.334], [0.0, 0.0, -0.334], [-1.573, 2.724, -0.334], [-4.718, -0.908, 0.334], [-1.573, 4.54, 0.334], [-3.145, 1.816, 0.334], [-4.718, -0.908, 2.3], [-1.573, 4.54, 2.3], [-3.145, 1.816, 2.3], [-3.145, 0.0, 2.872], [0.0, 0.0, 2.872], [-1.573, 2.724, 2.872], [-3.146, -0.001, 4.782], [0.0, -0.0, 4.77], [-1.572, 2.725, 4.772], [-4.724, -0.912, 5.426], [-1.567, 4.539, 5.426], [-3.145, 1.822, 5.424], [-3.142, 1.823, 7.395], [-4.73, -0.916, 7.401], [-1.561, -0.908, 7.399], [-1.575, 2.73, 7.976], [-3.149, -0.002, 7.92], [-4.708, 2.719, 7.984], [-1.579, 2.75, 9.897], [-3.17, -0.014, 9.79], [-4.689, 2.707, 9.916], [-1.608, -0.85, 10.528], [0.001, 1.827, 10.579], [-3.102, 1.747, 10.565], [-2.243, 0.537, 12.816], [0.129, 4.608, 13.028], [0.155, 1.86, 13.055], [-2.2, 3.233, 13.031], [-1.298, -1.064, 15.237], [-3.635, 0.29, 15.218], [-1.307, 1.619, 15.211], [-3.64, -2.451, 15.264], [-0.376, 0.046, 17.459], [-2.734, -1.319, 17.445], [-0.379, 2.771, 17.423], [-2.727, 1.389, 17.438], [-4.194, 1.201, 19.635], [-1.837, 2.563, 19.626], [-4.196, -1.507, 19.642], [-1.849, -0.158, 19.653]]}}, {"contact_face": "(100)", "contact_strains_percent": [5.7, -4.6], "area_angstrom2": 60.0, "formula": "Al28Ga35N62Pt30Zn31", "electron_barrier_eV": 1.23, "hole_barrier_eV": 2.96, "interface_energy_J_per_m2": 1.62, "rough_electron_barrier_at_the_opposite_face_eV": 2.71, "k_mesh": [6, 2, 1], "largest_force_eV_per_angstrom": 0.096, "relaxation_settled": true, "thickest_mixed_layer_angstrom": 0.0, "contact_atoms": 61, "contact_atoms_over_3.6_angstrom_from_the_semiconductors": 44, "structure_from_the_learned_potential": {"lattice_angstrom": [[0.0, 5.448, 0.0], [-11.009, -2.724, 0.0], [3.67, 1.806, 38.319]], "species": ["Zn", "Zn", "Zn", "Zn", "Zn", "Zn", "Pt", "Pt", "Pt", "Pt", "Pt", "Pt", "Zn", "Zn", "Zn", "Zn", "Zn", "Zn", "Zn", "N", "N", "N", "N", "N", "N", "N", "Ga", "Ga", "Ga", "Ga", "Ga", "Ga", "Ga", "N", "N", "N", "N", "N", "N", "N", "Al", "Al", "Al", "Al", "Al", "Al", "Al", "N", "N", "N", "N", "N", "N", "N", "Ga", "Ga", "Ga", "Ga", "Ga", "Ga", "Ga", "N", "N", "N", "N", "N", "N", "N", "Al", "Al", "Al", "Al", "Al", "Al", "Al", "N", "N", "N", "N", "N", "N", "N", "Ga", "Ga", "Ga", "Ga", "Ga", "Ga", "Ga", "N", "N", "N", "N", "N", "N", "N", "Al", "Al", "Al", "Al", "Al", "Al", "Al", "N", "N", "N", "N", "N", "N", "N", "Ga", "Ga", "Ga", "Ga", "Ga", "Ga", "Ga", "Al", "N", "N", "N", "N", "N", "N", "N", "Al", "Al", "Al", "Al", "Al", "Al", "N", "N", "N", "N", "N", "N", "Ga", "Ga", "Ga", "Ga", "Ga", "Ga", "Ga", "Pt", "Pt", "Pt", "Pt", "Pt", "Pt", "Zn", "Zn", "Zn", "Zn", "Zn", "Zn", "Pt", "Pt", "Pt", "Pt", "Pt", "Pt", "Zn", "Zn", "Zn", "Zn", "Zn", "Zn", "Pt", "Pt", "Pt", "Pt", "Pt", "Pt", "Zn", "Zn", "Zn", "Zn", "Zn", "Zn", "Pt", "Pt", "Pt", "Pt", "Pt", "Pt"], "cartesian_positions_angstrom": [[-8.09, 2.721, -15.71], [-4.472, 2.72, -15.705], [-8.083, -0.001, -15.662], [-4.48, -0.002, -15.657], [-0.783, -0.002, -15.54], [-0.767, 2.724, -15.537], [-6.285, -1.389, -14.321], [-9.859, -1.376, -14.321], [-2.706, 4.071, -14.314], [-2.701, 1.373, -14.308], [-9.857, 1.375, -14.306], [-6.284, 1.378, -14.317], [-7.897, 2.723, -12.672], [-4.688, 2.727, -12.667], [0.17, 0.01, -12.422], [-1.744, 2.731, -12.414], [-3.033, -0.002, -12.3], [-9.544, -0.006, -12.302], [-6.288, -0.012, -12.299], [-7.876, 2.723, -10.616], [-4.707, 2.723, -10.614], [-0.01, -0.001, -10.498], [-1.564, 2.723, -10.493], [-3.145, -0.003, -10.415], [-9.439, -0.003, -10.416], [-6.292, -0.006, -10.418], [-6.291, 1.848, -9.91], [-9.414, 1.834, -9.856], [-3.168, 1.834, -9.853], [-7.867, -0.946, -9.851], [-4.716, -0.945, -9.85], [-0.016, 1.806, -9.825], [-1.557, 4.532, -9.825], [-6.29, 1.828, -7.925], [-9.43, 1.822, -7.895], [-3.152, 1.822, -7.893], [-7.865, -0.92, -7.893], [-4.717, -0.919, -7.892], [-1.564, 4.536, -7.876], [-0.008, 1.812, -7.876], [-6.291, 0.004, -7.343], [-9.434, -0.001, -7.325], [-3.147, -0.001, -7.324], [-7.857, 2.722, -7.313], [-1.579, 2.721, -7.304], [-4.725, 2.722, -7.312], [-11.003, 2.722, -7.304], [-9.436, 0.001, -5.43], [-6.292, 0.004, -5.442], [-7.862, 2.723, -5.424], [-3.148, 0.001, -5.43], [-4.722, 2.722, -5.423], [0.001, -0.002, -5.418], [-1.576, 2.723, -5.418], [-11.008, -0.907, -4.758], [-7.862, -0.906, -4.765], [-9.434, 1.815, -4.757], [-4.722, -0.906, -4.764], [-6.292, 1.813, -4.758], [-1.576, 4.541, -4.758], [-3.149, 1.815, -4.757], [-11.009, -0.908, -2.798], [-7.864, -0.908, -2.798], [-9.436, 1.816, -2.798], [-4.718, -0.908, -2.798], [-6.291, 1.816, -2.798], [-1.573, 4.54, -2.798], [-3.145, 1.816, -2.798], [-9.436, 0.0, -2.226], [-6.291, 0.0, -2.226], [-7.864, 2.724, -2.226], [-3.145, 0.0, -2.226], [-4.718, 2.724, -2.226], [0.0, 0.0, -2.226], [-1.573, 2.724, -2.226], [-9.436, 0.0, -0.334], [-6.291, 0.0, -0.334], [-7.864, 2.724, -0.334], [-3.145, 0.0, -0.334], [-4.718, 2.724, -0.334], [0.0, 0.0, -0.334], [-1.573, 2.724, -0.334], [-11.009, -0.908, 0.334], [-7.864, -0.908, 0.334], [-9.436, 1.816, 0.334], [-4.718, -0.908, 0.334], [-6.291, 1.816, 0.334], [-1.573, 4.54, 0.334], [-3.145, 1.816, 0.334], [-11.009, -0.908, 2.3], [-7.864, -0.908, 2.3], [-9.436, 1.816, 2.3], [-4.718, -0.908, 2.3], [-6.291, 1.816, 2.3], [-1.573, 4.54, 2.3], [-3.145, 1.816, 2.3], [-9.436, 0.0, 2.872], [-6.291, 0.0, 2.872], [-7.864, 2.724, 2.872], [-3.145, 0.0, 2.872], [-4.718, 2.724, 2.872], [0.0, 0.0, 2.872], [-1.573, 2.724, 2.872], [-9.458, 0.008, 4.765], [-6.292, 0.004, 4.846], [-7.881, 2.716, 4.762], [-3.127, 0.008, 4.765], [-4.703, 2.716, 4.762], [0.0, 0.001, 4.776], [-1.576, 2.725, 4.776], [-11.02, -0.912, 5.445], [-7.924, -0.928, 5.377], [-9.454, 1.811, 5.454], [-4.659, -0.928, 5.378], [-6.291, 1.878, 5.391], [-1.564, 4.536, 5.446], [-3.13, 1.811, 5.454], [-6.291, 0.004, 7.431], [-7.866, -0.92, 7.366], [-4.716, -0.92, 7.367], [-10.989, -0.913, 7.409], [-1.592, 4.536, 7.409], [-3.148, 1.814, 7.419], [-9.434, 1.813, 7.418], [-6.292, 1.842, 7.405], [-1.552, 2.719, 7.991], [-0.021, 5.442, 7.992], [-9.415, -0.006, 7.998], [-3.167, -0.006, 7.999], [-7.881, 2.737, 8.01], [-4.703, 2.737, 8.01], [-1.51, 2.7, 9.879], [-0.065, 5.424, 9.88], [-9.334, -0.024, 9.874], [-7.884, 2.752, 9.881], [-4.7, 2.75, 9.88], [-3.251, -0.024, 9.875], [-3.105, 1.799, 10.585], [-9.478, 1.798, 10.586], [-10.946, -0.927, 10.61], [-1.638, 4.52, 10.612], [-6.292, 2.023, 10.656], [-8.081, -1.047, 11.015], [-4.502, -1.051, 11.016], [-6.296, 0.367, 12.425], [-9.866, -2.197, 12.716], [-2.72, 3.248, 12.716], [-2.619, 0.498, 12.779], [-9.962, 0.501, 12.782], [-6.293, 3.212, 12.836], [-0.787, 1.84, 14.026], [-0.783, 4.563, 14.027], [-4.489, 1.798, 14.026], [-8.091, 1.8, 14.026], [-8.133, -0.887, 14.131], [-4.446, -0.887, 14.131], [-6.288, 0.434, 15.445], [-2.6, 3.159, 15.56], [-9.973, -2.289, 15.562], [-2.607, 0.442, 15.586], [-9.965, 0.442, 15.59], [-6.286, 3.149, 15.613], [-8.123, -0.921, 16.956], [-0.773, 1.803, 16.96], [-4.449, 1.798, 16.94], [-8.124, 1.798, 16.939], [-0.781, 4.527, 16.958], [-4.45, -0.921, 16.956], [-9.942, 0.438, 18.394], [-2.616, 3.161, 18.373], [-6.294, 3.163, 18.398], [-9.943, -2.286, 18.385], [-2.617, 0.439, 18.379], [-6.291, 0.441, 18.332], [-8.113, -0.921, 19.819], [-0.758, 1.802, 19.804], [-4.468, 1.801, 19.795], [-8.115, 1.8, 19.817], [-0.76, 4.526, 19.792], [-4.468, -0.921, 19.786], [-9.931, 0.436, 21.213], [-2.613, 3.16, 21.161], [-6.301, 3.159, 21.216], [-9.932, -2.285, 21.21], [-2.614, 0.441, 21.163], [-6.298, 0.438, 21.194]]}, "structure_relaxed_in_r2scan": {"lattice_angstrom": [[0.0, 5.448, 0.0], [-11.009, -2.724, 0.0], [3.67, 1.802, 38.319]], "species": ["Zn", "Zn", "Zn", "Zn", "Zn", "Zn", "Pt", "Pt", "Pt", "Pt", "Pt", "Pt", "Zn", "Zn", "Zn", "Zn", "Zn", "Zn", "Zn", "N", "N", "N", "N", "N", "N", "N", "Ga", "Ga", "Ga", "Ga", "Ga", "Ga", "Ga", "N", "N", "N", "N", "N", "N", "N", "Al", "Al", "Al", "Al", "Al", "Al", "Al", "N", "N", "N", "N", "N", "N", "N", "Ga", "Ga", "Ga", "Ga", "Ga", "Ga", "Ga", "N", "N", "N", "N", "N", "N", "N", "Al", "Al", "Al", "Al", "Al", "Al", "Al", "N", "N", "N", "N", "N", "N", "N", "Ga", "Ga", "Ga", "Ga", "Ga", "Ga", "Ga", "N", "N", "N", "N", "N", "N", "N", "Al", "Al", "Al", "Al", "Al", "Al", "Al", "N", "N", "N", "N", "N", "N", "N", "Ga", "Ga", "Ga", "Ga", "Ga", "Ga", "Ga", "Al", "N", "N", "N", "N", "N", "N", "N", "Al", "Al", "Al", "Al", "Al", "Al", "N", "N", "N", "N", "N", "N", "Ga", "Ga", "Ga", "Ga", "Ga", "Ga", "Ga", "Pt", "Pt", "Pt", "Pt", "Pt", "Pt", "Zn", "Zn", "Zn", "Zn", "Zn", "Zn", "Pt", "Pt", "Pt", "Pt", "Pt", "Pt", "Zn", "Zn", "Zn", "Zn", "Zn", "Zn", "Pt", "Pt", "Pt", "Pt", "Pt", "Pt", "Zn", "Zn", "Zn", "Zn", "Zn", "Zn", "Pt", "Pt", "Pt", "Pt", "Pt", "Pt"], "cartesian_positions_angstrom": [[-8.101, 2.718, -15.697], [-4.472, 2.721, -15.7], [-8.086, -0.006, -15.636], [-4.49, -0.005, -15.648], [-0.797, -0.003, -15.532], [-0.768, 2.724, -15.525], [-6.284, -1.397, -14.312], [-9.875, -1.376, -14.297], [-2.705, 4.08, -14.297], [-2.707, 1.38, -14.297], [-9.869, 1.376, -14.288], [-6.284, 1.378, -14.299], [-7.917, 2.725, -12.675], [-4.665, 2.728, -12.671], [0.159, -0.002, -12.416], [-1.724, 2.731, -12.421], [-3.036, 0.011, -12.296], [-9.549, 0.001, -12.295], [-6.29, -0.033, -12.299], [-7.876, 2.724, -10.613], [-4.704, 2.725, -10.611], [-0.009, 0.0, -10.485], [-1.563, 2.724, -10.487], [-3.145, -0.001, -10.403], [-9.436, -0.002, -10.403], [-6.291, -0.004, -10.413], [-6.29, 1.851, -9.924], [-9.414, 1.836, -9.859], [-3.166, 1.837, -9.858], [-7.866, -0.946, -9.854], [-4.715, -0.945, -9.854], [-0.015, 1.807, -9.827], [-1.558, 4.531, -9.827], [-6.29, 1.829, -7.918], [-9.429, 1.824, -7.882], [-3.152, 1.824, -7.882], [-7.864, -0.919, -7.881], [-4.717, -0.919, -7.881], [-1.564, 4.536, -7.864], [-0.008, 1.812, -7.863], [-6.291, 0.006, -7.347], [-9.434, 0.0, -7.328], [-3.147, 0.0, -7.328], [-7.856, 2.723, -7.316], [-1.578, 2.722, -7.306], [-4.726, 2.723, -7.316], [-11.003, 2.722, -7.306], [-9.435, 0.001, -5.422], [-6.291, 0.004, -5.434], [-7.86, 2.722, -5.416], [-3.146, 0.001, -5.422], [-4.721, 2.722, -5.416], [0.002, -0.002, -5.409], [-1.575, 2.722, -5.409], [-11.006, -0.907, -4.765], [-7.86, -0.906, -4.772], [-9.433, 1.814, -4.764], [-4.721, -0.906, -4.772], [-6.291, 1.813, -4.765], [-1.575, 4.541, -4.765], [-3.148, 1.814, -4.764], [-11.009, -0.908, -2.798], [-7.864, -0.908, -2.798], [-9.436, 1.816, -2.798], [-4.718, -0.908, -2.798], [-6.291, 1.816, -2.798], [-1.573, 4.54, -2.798], [-3.145, 1.816, -2.798], [-9.436, 0.0, -2.226], [-6.291, 0.0, -2.226], [-7.864, 2.724, -2.226], [-3.145, 0.0, -2.226], [-4.718, 2.724, -2.226], [0.0, 0.0, -2.226], [-1.573, 2.724, -2.226], [-9.436, 0.0, -0.334], [-6.291, 0.0, -0.334], [-7.864, 2.724, -0.334], [-3.145, 0.0, -0.334], [-4.718, 2.724, -0.334], [0.0, 0.0, -0.334], [-1.573, 2.724, -0.334], [-11.009, -0.908, 0.334], [-7.864, -0.908, 0.334], [-9.436, 1.816, 0.334], [-4.718, -0.908, 0.334], [-6.291, 1.816, 0.334], [-1.573, 4.54, 0.334], [-3.145, 1.816, 0.334], [-11.009, -0.908, 2.3], [-7.864, -0.908, 2.3], [-9.436, 1.816, 2.3], [-4.718, -0.908, 2.3], [-6.291, 1.816, 2.3], [-1.573, 4.54, 2.3], [-3.145, 1.816, 2.3], [-9.436, 0.0, 2.872], [-6.291, 0.0, 2.872], [-7.864, 2.724, 2.872], [-3.145, 0.0, 2.872], [-4.718, 2.724, 2.872], [0.0, 0.0, 2.872], [-1.573, 2.724, 2.872], [-9.448, 0.008, 4.763], [-6.29, 0.006, 4.808], [-7.873, 2.719, 4.763], [-3.132, 0.008, 4.763], [-4.707, 2.719, 4.763], [0.001, 0.001, 4.768], [-1.572, 2.726, 4.769], [-11.014, -0.91, 5.448], [-7.905, -0.92, 5.39], [-9.452, 1.816, 5.455], [-4.675, -0.92, 5.39], [-6.29, 1.86, 5.406], [-1.566, 4.538, 5.449], [-3.128, 1.815, 5.456], [-6.29, 0.003, 7.546], [-7.86, -0.914, 7.369], [-4.718, -0.913, 7.37], [-10.986, -0.906, 7.397], [-1.593, 4.542, 7.398], [-3.142, 1.823, 7.408], [-9.437, 1.823, 7.407], [-6.29, 1.835, 7.409], [-1.546, 2.725, 8.004], [-0.023, 5.449, 8.005], [-9.418, 0.006, 8.01], [-3.16, 0.008, 8.014], [-7.884, 2.737, 8.031], [-4.695, 2.737, 8.031], [-1.494, 2.705, 9.873], [-0.072, 5.428, 9.875], [-9.324, -0.015, 9.867], [-7.884, 2.753, 9.888], [-4.694, 2.755, 9.887], [-3.25, -0.012, 9.873], [-3.088, 1.813, 10.625], [-9.488, 1.808, 10.622], [-10.937, -0.923, 10.632], [-1.637, 4.522, 10.637], [-6.288, 2.024, 10.681], [-8.096, -1.044, 11.039], [-4.479, -1.045, 11.04], [-6.291, 0.308, 12.384], [-9.858, -2.193, 12.738], [-2.73, 3.252, 12.742], [-2.601, 0.492, 12.796], [-9.983, 0.496, 12.791], [-6.288, 3.162, 12.862], [-0.798, 1.837, 14.038], [-0.777, 4.556, 14.04], [-4.488, 1.767, 14.024], [-8.094, 1.767, 14.019], [-8.133, -0.905, 14.138], [-4.449, -0.906, 14.146], [-6.293, 0.412, 15.449], [-2.596, 3.142, 15.592], [-9.988, -2.309, 15.584], [-2.61, 0.424, 15.597], [-9.963, 0.422, 15.6], [-6.293, 3.13, 15.617], [-8.126, -0.937, 16.963], [-0.772, 1.786, 16.976], [-4.458, 1.78, 16.944], [-8.129, 1.78, 16.945], [-0.785, 4.506, 16.977], [-4.461, -0.938, 16.966], [-9.946, 0.428, 18.397], [-2.632, 3.146, 18.387], [-6.298, 3.148, 18.402], [-9.942, -2.298, 18.398], [-2.622, 0.429, 18.379], [-6.296, 0.429, 18.34], [-8.112, -0.931, 19.819], [-0.76, 1.791, 19.811], [-4.484, 1.792, 19.81], [-8.118, 1.792, 19.822], [-0.767, 4.517, 19.801], [-4.48, -0.93, 19.797], [-9.93, 0.43, 21.214], [-2.616, 3.154, 21.168], [-6.308, 3.158, 21.228], [-9.934, -2.292, 21.214], [-2.626, 0.437, 21.159], [-6.307, 0.437, 21.207]]}}], "notes_on_the_results": {"notes": ["the search could add or remove atoms at the chemical potentials given, as if from a reservoir, and the interface energy includes what that gained; had the two crystals been their only source, with pure elements left over or the alloy's proportions shifted, the same cells would give 1.59 J/m², or less if those elements reacted in turn"]}, "run_times": ["structure search with the learned potential PET-MAD, 6 runs (76 to 215 atoms): 361 to 809 s each on 16 vCPUs (Intel Xeon).", "r²SCAN relaxation in our DFT code, 4 runs (76 to 215 atoms): 80 to 679 s each on 16 vCPUs (Intel Xeon).", "r²SCAN single point in our DFT code (215 atoms): 4,550 s on 16 vCPUs (Intel Xeon).", "r²SCAN single point in our DFT code, 3 runs (76 to 189 atoms): 134 to 215 s each on 16 vCPUs (AMD EPYC, Intel Xeon)."]}